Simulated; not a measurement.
{"property": "XPS core-level shifts at a defect", "host": "β-Si₃N₄", "formula": "Si3N4", "space_group": "P6_3/m", "defect": "C on a site of Si next to a vacancy of N", "symbol": "C_Si–v_N(+1)", "charge": 1, "series": ["Core-level shifts of C in β-Si₃N₄", "Core-level shifts of the host's atoms around a guest on a site of Si next to a vacancy of N in β-Si₃N₄"], "method": "Every value is calculated by DFT, and not measured, in the plane-wave PAW program VASP 6.6.1. The cell has 168 sites, on a lattice from r²SCAN in our DFT code, with one mean-value k-point, a cutoff of 410 eV and the PAW files C, N and Si_GW. The start is the lowest state of this charge in an earlier search of many sites, shapes and spins, in r²SCAN and HSE06. Its relaxation is in the meta-GGA r²SCAN, as a closed shell. That state's bonds, charges and core levels are used to choose at most three atoms, within 5.5 Å of the defect. On that structure, r²SCAN, the screened hybrid HSE06 and the GGA PBEsol give each one's binding energy as the difference of two total energies (ΔSCF), without and with a whole core hole. Its electron leaves the cell, the valence electrons relax, and the atoms and the other core electrons are held. The hole has no spin, and there is no spin–orbit coupling. Such an energy holds a constant of the PAW file, so only its shift is given, from a reference in the same supercell. Our own code aligns each cell with the perfect one by its far atoms' core levels, and takes out the potential of a charged defect's images, as Kumagai and Oba's point charges (Phys. Rev. B 89, 195205) in the crystal's calculated static permittivity. Bader charges are from critic2, with the smooth valence density summed in the whole density's basins, so they can differ from all-electron ones. The warm-ups start from neutral atoms' density, which in a charged cell draws a harmless warning from VASP's mixer (BRMIX).", "definitions": "A positive shift is to a higher binding energy. It's that between two peaks of one sample, with one Fermi level, in the limit of few defects. A defect that moves the Fermi level also moves all the peaks together, which isn't counted. A charged defect's own potential is counted, with no screening by free carriers or by a nearby defect of the other sign. The initial-state part is from the Kohn–Sham core level in the ground state, and the screening part is the rest, which is negative where the electrons screen the hole better than at the reference. The final state is the one that an SCF with a closed shell reached, and there are no satellites, widths or intensities. Few atoms lie beside a dilute defect, so a shift doesn't show that its peak could be seen. A small v is a vacancy.", "lab_check": "This method missed its lab check, whose mark was a mean miss of 25%. On 36 shifts of a host's atom with one or two known bonds changed, r²SCAN's mean miss was 0.63 eV, or 56% of the measured shifts' mean size (59% in HSE06 and 52% in PBEsol). Of the 34 that were measured at 0.3 eV or more, it gave 33 the right sign and 1 almost no shift, but it gave the smaller shift of Si–H in silicon the wrong sign. All are lines of O, C, Si, Ge or As, so no metal's line was checked, and none was measured at a lone defect in a bulk crystal. They are of the same bond at a surface, at an interface or in a film, where its strain, screening and charge differ. Our shift was too large in 13 of the 14 where our defect was charged (mostly O–H), and too small in 15 of the 22 where it was neutral. On 6 shifts between two forms of a guest, mostly in heavily doped or implanted samples, r²SCAN's mean miss was 2.55 eV (89%), with every sign right. Most of that miss is from two shifts in SiO₂ between forms of opposite charge, which it made about 2.5 times too large.", "known_error": "In our tests in r²SCAN, a cell about twice as large moved 35 shifts at 16 charged defects by a mean 0.02 eV (1.5% of their mean size) and at most 0.08, and 12 shifts at 6 neutral ones by a mean 0.04 eV (6%) and at most 0.15, at a deep defect in silicon. A cutoff of 600 eV with harder PAW files for the light elements moved 20 shifts by a mean 0.01 eV (0.7%). Like atoms' core levels in the perfect cells differ by up to 0.04 eV, and mostly by under 0.01, so a shift of under 0.1 eV means little. Searching 61 defects again, with three times the random moves, found a lower state at 7 of their 183 stable charges (4%).", "notes": ["Any electrons in the empty site are counted in its neighbours' Bader charges, and can be shared out unevenly among like atoms, so only their sum is reliable.", "In our tests on a few gas molecules, the frozen core of this PAW file for Si made Si 2p shifts about 10% larger than all-electron ΔSCF's in PySCF with bonds to F or Cl, and about 20% with bonds to O."], "lines": [{"line": "C 1s", "atom": "C1", "which": "the defect's own C", "neighbours_in_r²SCAN": "3 N at 1.38 to 1.40 Å", "Bader_charge_in_r²SCAN_e": 1.55, "against": "the line of C_Si(0) in the same crystal", "note": "With the hole the lowest empty level lies only 0.19 eV in r²SCAN and 0.15 eV in PBEsol above the highest filled one, at this k-point, and the far atoms feel only part of the charge that they do of a hole in the perfect crystal (74% in PBEsol). So some charge may have fallen towards that hole, or another final state may lie close by, and this shift is less sure.", "shift_eV": {"r²SCAN": -0.03, "HSE06": 0.19, "PBEsol": -0.21}, "agreement_between_methods": "The three methods disagree on the sign. They span 0.40 eV, or 279% of their mean size.", "parts_in_r²SCAN_eV": {"initial_state": 0.16, "screening": -0.19}, "alignment_and_images_included_in_r²SCAN_eV": 0.38, "reference_sites_in_r²SCAN": [{"neighbours": "4 N at 1.52 to 1.54 Å", "Bader_charge_e": 1.2}]}, {"line": "N 1s", "atom": "N3", "which": "the N whose bonds the defect changes most, or one of several such, which is on or near a site of its own, 1.4 Å from the nearest part of the defect", "neighbours_in_r²SCAN": "1 C at 1.40 Å and 2 Si at 1.82 to 1.84 Å", "Bader_charge_in_r²SCAN_e": -1.81, "against": "the line of N on the same kind of site in the perfect crystal", "shift_eV": {"r²SCAN": 1.83, "HSE06": 1.86, "PBEsol": 1.73}, "shift_from_the_mean_line_of_all_its_sites_eV": {"r²SCAN": 1.93, "HSE06": 1.96, "PBEsol": 1.82}, "agreement_between_methods": "The three methods agree on the sign. They span 0.13 eV, or 7% of their mean size.", "parts_in_r²SCAN_eV": {"initial_state": 2.06, "screening": -0.23}, "alignment_and_images_included_in_r²SCAN_eV": 0.3, "reference_sites_in_r²SCAN": [{"is_this_atom's": true, "share": 0.75, "neighbours": "3 Si at 1.73 to 1.74 Å", "Bader_charge_e": -2.31, "shift_from_the_mean_eV": 0.1}, {"share": 0.25, "neighbours": "3 Si at 1.73 Å", "Bader_charge_e": -2.31, "shift_from_the_mean_eV": -0.3}]}, {"line": "Si 2p", "atom": "Si6", "which": "the Si whose bonds the defect changes most, or one of several such, which is on or near a site of its own, 1.6 Å from the nearest part of the defect", "neighbours_in_r²SCAN": "3 N at 1.74 to 1.76 Å", "Bader_charge_in_r²SCAN_e": 2.29, "against": "the line of Si in the perfect crystal", "shift_eV": {"r²SCAN": -0.02, "HSE06": 0.05, "PBEsol": 0.05}, "agreement_between_methods": "The three methods agree that it's within 0.1 eV of zero. They span 0.07 eV.", "parts_in_r²SCAN_eV": {"initial_state": 0.46, "screening": -0.48}, "alignment_and_images_included_in_r²SCAN_eV": 0.3, "reference_sites_in_r²SCAN": [{"neighbours": "4 N at 1.73 to 1.74 Å", "Bader_charge_e": 3.08}]}], "structure_in_r²SCAN": {"shape": "One C lies 0.68 Å from a 4-fold site of Si, with 3 N at 1.38 to 1.40 Å. A 3-fold site of N is empty, 2.41 Å from the C. The empty site of N is of kind 2 of 2, which has 3 Si at 1.73 Å in the perfect crystal.", "largest_force_eV_per_Å": 0.02, "triplet_above_the_closed_shell_at_this_structure_and_k_point_eV": 3.29, "nearest_and_most_shifted_atoms": {"columns": "atom, x, y and z (Å from the defect's middle), Bader charge (e), and initial-state shift (eV; C 1s, N 1s and Si 2p) from its own site in the perfect crystal, or for one of the defect's own atoms from its reference", "rows": ["C1 -0.089 -1.199 0.000 +1.55 +0.16", "N2 1.284 -1.279 -0.001 -1.85 +2.30", "N3 -0.775 -1.177 -1.224 -1.81 +2.06", "N4 -0.774 -1.177 1.224 -1.81 +2.06", "Si5 -1.084 2.223 0.000 +2.29 +0.51", "Si6 1.496 1.905 -0.002 +2.29 +0.46", "N7 -2.550 1.198 -0.003 -2.28 +0.57", "N8 2.419 1.393 1.412 -2.30 +0.47", "N9 2.418 1.393 -1.416 -2.30 +0.47", "N10 0.066 1.173 2.793 -2.30 +0.67", "N11 0.065 1.173 -2.793 -2.30 +0.67", "Si12 -2.344 -2.074 1.406 +3.07 +0.68", "Si13 -2.345 -2.074 -1.406 +3.07 +0.68", "N14 -1.279 3.192 -1.452 -2.30 +0.29", "N15 -1.280 3.193 1.452 -2.30 +0.29", "Si16 2.283 -1.688 1.470 +3.07 +0.77", "Si17 2.284 -1.688 -1.472 +3.07 +0.77", "Si18 -0.083 -0.546 -2.812 +3.07 +0.97", "Si19 -0.082 -0.546 2.813 +3.07 +0.97"]}, "references": {"C_Si(0)": "One C lies on a 4-fold site of Si, with 4 N at 1.52 to 1.54 Å."}, "primitive_cell_Å": ["0.0000 0.0000 -2.9061", "3.8027 -6.5865 0.0000", "-7.6055 0.0000 0.0000"], "supercell_matrix": [[0, 2, 1], [0, 1, -1], [-4, -1, 0]], "nearest_image_Å": 13.2}, "run_times": ["r²SCAN relaxation in VASP, with core levels and a triplet's single point (167 atoms): 789 s on 16 vCPUs (AMD EPYC).", "r²SCAN relaxation of the perfect cell in VASP, with core levels and Bader charges (168 atoms): 447 s on 16 vCPUs (AMD EPYC).", "r²SCAN relaxation in VASP, with core levels, a triplet's single point and Bader charges (168 atoms): 821 s on 16 vCPUs (AMD EPYC).", "r²SCAN single point in VASP, and its Bader charges in critic2, 3 runs (167 to 168 atoms): 226 to 279 s each on 16 vCPUs (AMD EPYC, Intel Xeon).", "r²SCAN single points without a core hole and with each, in VASP, from a semilocal warm-up, 4 runs (167 to 168 atoms): 382 to 895 s each on 16 vCPUs (AMD EPYC, Intel Xeon).", "HSE06 single point without a core hole, in VASP, from a semilocal warm-up, 3 runs (167 to 168 atoms): 684 to 839 s each on 16 vCPUs (AMD EPYC, Intel Xeon).", "HSE06 single point with a core hole, in VASP, from a semilocal warm-up, 7 runs (167 to 168 atoms): 525 to 1,046 s each on 16 vCPUs (AMD EPYC, Intel Xeon).", "PBEsol single points without a core hole and with each, in VASP, from a semilocal warm-up, 4 runs (167 to 168 atoms): 148 to 705 s each on 16 vCPUs (AMD EPYC, Intel Xeon).", "PBEsol single point without a core hole, in VASP, from a semilocal warm-up (168 atoms): 168 s on 16 vCPUs (AMD EPYC)."]}